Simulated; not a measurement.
{"material": "amorphous SiO₂/largely crystalline HfO₂ with an oxide layer of 75% Zr and 25% La", "family": "dipole layers between amorphous silica and largely crystalline hafnia", "design": {"dopant": "La", "codopant": "Zr", "share": 75}, "added_cations_1e14_per_cm2": {"La": 1.81, "Zr": 5.44}, "method": "Learned potentials made this structure. NEP89 quenched the two films, and PET-MAD relaxed them, and then, with every mass set to 25 u, melted the middle of the stack at 5000 K, held it at 3200 K for 4.5 ps, cooled it to 1400 K in 9 ps and then to 100 K, and relaxed it. r²SCAN at 500 eV (PAW, Γ point, dipole correction) then relaxed it for up to 12 steps, towards 0.12 eV/Å. Atoms tagged 0 stayed where the potentials put them, and those tagged 2 moved as one body. The undoped stacks' and crystalline oxides' values were calculated beforehand in the DFT code, with the same PAW files. A threshold shift is the vacuum step of a blank, which is the same stack with a layer of HfO₂, less this stack's.", "check_against_measurements": "This method missed its check: for six elements, differences between mean shifts were 0.32 V off, where 0.25 was allowed and predicting no change gives 0.44. That supports a large change's direction, and not its size. The other quantities are unchecked. No measured shift was compared for Zr.", "limits": "There is no silicon channel, gate metal or fixed charge, and the layer was put at the interface by hand. The potentials have no explicit long-range electrostatics. PET-MAD's energies favour large dipoles more than r²SCAN's do, so it probably exaggerates differences between layers. The slab's free faces can set its gap. The melt's height is fixed by an assumed volume for each oxide, which the added thickness mostly repeats.", "note": "This is one small glass. Its step scatters from glass to glass by 0.6 to 1.2 V, depending on the layer, so only the mean of many is a prediction. A state's shares are as the DFT code divides it among the atoms, and another division would give other shares.", "zero_of_the_shifts": "The blank only adds HfO₂ to HfO₂, which should shift nothing, yet its vacuum step lies 0.26 ± 0.05 V from that of the stack with no layer, for an unknown cause. So the zero of these shifts is unsure by about that much, and those from the blank were mostly more negative than the measured ones. This layer's mean shift is negative from the blank and positive from the stack with no layer, so the calculation doesn't show which way it moves a threshold.", "threshold_shift_of_all_cells_V": {"mean": -0.254, "standard_error": 0.067, "cells": 128, "mean_from_the_stack_with_no_layer": 0.01}, "r2SCAN": {"vacuum_step_hafnia_less_silica_eV": -1.795, "slab_gap_eV": 4.435, "highest_filled_state_shares": {"O": 0.96, "Si": 0.02, "Hf": 0.0, "Zr": 0.01, "La": 0.0}, "lowest_empty_state_shares": {"O": 0.41, "Si": 0.0, "Hf": 0.52, "Zr": 0.04, "La": 0.04}, "threshold_shift_V": 0.21, "largest_force_left_eV_per_angstrom": 0.285, "dopants": {"La": {"effective_coordination_number": 6.56, "oxygen_bond_angstrom": 2.467, "share_of_its_oxygens_on_Si": 0.25, "share_of_its_oxygens_on_Hf": 0.75}, "Zr": {"effective_coordination_number": 4.56, "oxygen_bond_angstrom": 2.049, "share_of_its_oxygens_on_Si": 0.52, "share_of_its_oxygens_on_Hf": 0.43}}, "Si_O_Si_bridges": 41, "oxygens_on_one_Si": 14, "O_O_bonds": 0}, "structure_from_the_learned_potentials": {"cell_angstrom": [10.5, 10.5, 29.0], "elements": "O O Si O O O O Si O O O Si O O O Si O Si Si O O O O O O O Si O Si Si O O O Si O O Si O Si O Si O O O O Si O O Si O Si O O O O Si O O Si O O Si Si O O Si Si O Si Si O O O Hf O Hf O Hf Hf Hf Hf Hf O O O O O Hf O O O O O O O Hf O Hf O Hf O Hf O O Hf O Hf O Hf O O O Hf O O O O Hf O O O O O Hf O Hf Hf O O O Hf O Hf O O O O Hf O Hf O O O O Zr Zr O O Zr O O O O O O Zr La Zr Zr O O O O La O O O", "tags": "01110110011110011111010011011001010100000110011000001100011110110000110111122212122222121112121122212221112212111122212212121121121111112222212111111111111111111111111", "positions_angstrom": [[8.967, 6.445, 8.138], [0.88, 8.402, 16.387], [1.93, 4.402, 11.932], [4.708, 6.783, 9.721], [9.405, 0.626, 8.024], [8.235, 3.384, 11.977], [8.83, 5.012, 10.114], [9.169, 3.607, 6.269], [5.308, 5.463, 5.311], [6.063, 3.132, 13.536], [7.384, 1.061, 12.647], [7.719, 5.921, 10.952], [3.252, 5.401, 11.638], [7.286, 8.563, 7.902], [1.901, 3.538, 7.551], [1.593, 7.145, 15.673], [8.444, 10.469, 10.529], [2.09, 4.324, 8.963], [9.688, 10.356, 9.476], [2.746, 9.503, 9.613], [4.008, 9.13, 7.391], [3.709, 4.587, 8.985], [6.119, 5.39, 7.743], [0.86, 5.498, 8.812], [3.307, 1.021, 11.092], [5.568, 2.106, 18.141], [3.455, 10.267, 8.386], [4.693, 9.985, 13.743], [2.094, 10.4, 10.804], [6.698, 5.622, 6.191], [3.082, 10.198, 5.229], [0.589, 0.316, 10.245], [2.336, 0.606, 7.563], [7.319, 10.232, 11.714], [7.866, 4.524, 5.844], [2.055, 9.521, 12.148], [9.377, 0.523, 6.397], [7.292, 7.122, 5.836], [1.704, 3.716, 5.949], [3.676, 7.601, 5.096], [1.979, 0.696, 5.968], [6.149, 0.751, 15.534], [6.159, 5.411, 11.237], [3.804, 6.419, 7.275], [4.608, 0.813, 8.909], [6.86, 2.54, 12.253], [5.82, 10.246, 11.012], [8.884, 2.026, 5.945], [8.414, 7.812, 8.813], [9.402, 3.874, 7.854], [4.685, 5.792, 8.466], [0.396, 0.261, 5.82], [1.853, 3.639, 10.445], [2.245, 3.909, 13.476], [2.661, 4.949, 5.386], [9.754, 5.168, 8.759], [0.123, 4.007, 5.587], [0.308, 4.735, 12.082], [4.621, 0.254, 15.161], [3.662, 9.799, 16.058], [7.687, 7.365, 10.211], [7.172, 8.71, 6.268], [9.274, 4.503, 12.627], [5.755, 2.326, 11.013], [8.358, 9.813, 5.899], [4.127, 9.036, 5.774], [3.829, 6.07, 5.692], [2.122, 2.226, 5.392], [4.671, 6.17, 11.232], [4.882, 1.009, 10.531], [5.762, 9.239, 5.602], [9.702, 8.768, 9.084], [3.854, 1.694, 15.188], [7.361, 3.149, 18.492], [2.203, 1.969, 18.154], [3.852, 9.394, 22.37], [0.35, 5.512, 23.85], [2.099, 1.557, 23.473], [5.141, 5.926, 16.358], [7.347, 4.15, 22.38], [5.612, 5.898, 19.811], [2.1, 6.809, 23.478], [9.09, 5.56, 21.898], [7.352, 7.958, 23.905], [9.087, 0.309, 21.887], [0.349, 7.955, 23.9], [3.821, 9.775, 20.181], [0.349, 4.146, 22.375], [7.417, 4.426, 20.153], [1.755, 9.958, 18.218], [7.448, 9.663, 20.217], [5.602, 8.279, 22.089], [9.1, 4.541, 17.984], [2.098, 5.559, 21.894], [1.907, 7.234, 18.359], [0.297, 8.384, 18.528], [7.347, 2.705, 23.902], [7.349, 9.396, 22.37], [9.096, 3.033, 22.086], [9.086, 5.854, 19.727], [9.098, 8.279, 22.086], [0.348, 9.395, 22.371], [7.344, 0.263, 23.844], [0.283, 4.419, 20.113], [7.394, 8.497, 18.435], [9.157, 1.933, 18.161], [9.095, 1.559, 23.472], [5.598, 3.033, 22.088], [2.132, 0.625, 19.816], [5.601, 5.562, 21.896], [0.395, 1.753, 19.958], [5.508, 7.292, 14.951], [0.438, 3.173, 18.442], [7.322, 7.002, 19.929], [3.851, 0.26, 23.843], [2.101, 3.03, 22.083], [0.35, 2.703, 23.895], [9.147, 0.59, 19.821], [5.596, 0.31, 21.884], [3.85, 7.954, 23.9], [7.363, 1.717, 19.934], [2.1, 8.28, 22.086], [0.251, 6.957, 20.097], [5.601, 6.809, 23.483], [5.806, 7.135, 17.851], [3.864, 3.241, 18.584], [5.597, 1.556, 23.473], [7.579, 2.654, 16.416], [3.878, 1.772, 20.008], [0.341, 0.262, 23.843], [5.593, 0.606, 19.775], [2.043, 7.597, 14.186], [2.084, 5.868, 19.788], [0.26, 9.673, 20.228], [3.913, 6.896, 19.878], [9.79, 0.533, 15.455], [7.346, 5.513, 23.86], [9.098, 6.81, 23.482], [3.846, 2.702, 23.902], [3.85, 4.146, 22.377], [2.096, 0.307, 21.89], [3.857, 4.403, 20.241], [3.849, 5.512, 23.852], [9.097, 7.265, 18.15], [5.745, 2.849, 15.432], [8.242, 0.6, 16.464], [0.84, 3.05, 16.29], [9.347, 4.123, 14.2], [2.117, 4.282, 15.464], [8.443, 5.92, 12.417], [3.056, 6.391, 16.143], [7.525, 9.109, 16.239], [8.569, 6.793, 15.118], [5.826, 9.845, 18.266], [4.116, 4.033, 16.185], [8.838, 5.039, 15.831], [1.512, 0.541, 16.12], [3.441, 8.555, 13.195], [7.258, 8.117, 14.533], [6.715, 4.866, 15.741], [4.686, 7.428, 12.218], [5.564, 4.613, 18.238], [7.549, 9.006, 12.742], [3.789, 8.569, 18.088], [2.134, 4.491, 18.246], [0.669, 5.768, 15.679], [9.043, 9.889, 18.15]]}, "structure_after_r2SCAN": {"cell_angstrom": [10.5, 10.5, 29.0], "elements": "O O Si O O O O Si O O O Si O O O Si O Si Si O O O O O O O Si O Si Si O O O Si O O Si O Si O Si O O O O Si O O Si O Si O O O O Si O O Si O O Si Si O O Si Si O Si Si O O O Hf O Hf O Hf Hf Hf Hf Hf O O O O O Hf O O O O O O O Hf O Hf O Hf O Hf O O Hf O Hf O Hf O O O Hf O O O O Hf O O O O O Hf O Hf Hf O O O Hf O Hf O O O O Hf O Hf O O O O Zr Zr O O Zr O O O O O O Zr La Zr Zr O O O O La O O O", "tags": "01110110011110011111010011011001010100000110011000001100011110110000110111122212122222121112121122212221112212111122212212121121121111112222212111111111111111111111111", "positions_angstrom": [[8.967, 6.445, 8.138], [0.676, 8.636, 16.137], [1.9, 4.478, 11.883], [4.684, 6.822, 9.689], [9.405, 0.626, 8.024], [8.25, 3.401, 11.92], [8.789, 5.018, 10.089], [9.169, 3.607, 6.269], [5.308, 5.463, 5.311], [6.001, 3.202, 13.385], [7.373, 1.108, 12.622], [7.67, 5.939, 10.907], [3.218, 5.468, 11.6], [7.286, 8.563, 7.902], [1.901, 3.538, 7.551], [1.354, 7.328, 15.479], [8.471, 10.566, 10.499], [2.09, 4.33, 8.955], [9.724, 10.368, 9.478], [2.787, 9.53, 9.658], [4.008, 9.13, 7.391], [3.708, 4.592, 8.988], [6.119, 5.39, 7.743], [0.86, 5.498, 8.812], [3.346, 1.11, 11.077], [5.367, 2.35, 17.917], [3.455, 10.267, 8.386], [5.037, 9.97, 13.639], [2.161, 10.44, 10.856], [6.698, 5.622, 6.191], [3.082, 10.198, 5.229], [0.627, 0.285, 10.281], [2.336, 0.606, 7.563], [7.335, 10.3, 11.648], [7.866, 4.524, 5.844], [2.221, 9.679, 12.275], [9.377, 0.523, 6.397], [7.292, 7.122, 5.836], [1.704, 3.716, 5.949], [3.676, 7.601, 5.096], [1.979, 0.696, 5.968], [6.005, 0.995, 15.483], [6.113, 5.443, 11.211], [3.804, 6.419, 7.275], [4.608, 0.813, 8.909], [6.865, 2.578, 12.165], [5.845, 10.288, 10.958], [8.884, 2.026, 5.945], [8.414, 7.812, 8.813], [9.402, 3.874, 7.854], [4.685, 5.792, 8.466], [0.396, 0.261, 5.82], [1.846, 3.652, 10.437], [2.158, 4.008, 13.439], [2.661, 4.949, 5.386], [9.754, 5.168, 8.759], [0.123, 4.007, 5.587], [0.281, 4.831, 11.995], [4.592, 0.361, 14.916], [3.467, 9.832, 15.57], [7.648, 7.381, 10.183], [7.172, 8.71, 6.268], [9.255, 4.565, 12.531], [5.805, 2.362, 10.908], [8.358, 9.813, 5.899], [4.127, 9.036, 5.774], [3.829, 6.07, 5.692], [2.122, 2.226, 5.392], [4.639, 6.235, 11.205], [4.903, 1.047, 10.495], [5.762, 9.239, 5.602], [9.693, 8.772, 9.114], [3.743, 1.756, 14.875], [7.143, 3.391, 18.304], [2.019, 2.208, 17.938], [3.641, 9.651, 22.128], [0.14, 5.769, 23.608], [1.888, 1.814, 23.231], [4.86, 6.085, 16.199], [7.137, 4.407, 22.138], [5.406, 6.154, 19.58], [1.89, 7.066, 23.236], [8.879, 5.817, 21.656], [7.141, 8.214, 23.662], [8.877, 0.566, 21.645], [0.139, 8.212, 23.658], [3.606, 10.015, 19.932], [0.139, 4.403, 22.133], [7.199, 4.678, 19.935], [1.57, 10.213, 17.929], [7.236, 9.911, 19.97], [5.392, 8.536, 21.847], [8.852, 4.79, 17.762], [1.888, 5.816, 21.652], [1.684, 7.493, 18.14], [0.082, 8.643, 18.28], [7.136, 2.962, 23.66], [7.138, 9.652, 22.128], [8.886, 3.29, 21.844], [8.876, 6.118, 19.494], [8.888, 8.536, 21.844], [0.138, 9.652, 22.129], [7.133, 0.52, 23.602], [0.062, 4.672, 19.879], [7.174, 8.733, 18.188], [8.926, 2.176, 17.958], [8.885, 1.816, 23.23], [5.387, 3.29, 21.846], [1.937, 0.856, 19.563], [5.39, 5.818, 21.654], [0.195, 1.988, 19.728], [5.118, 7.511, 14.81], [0.226, 3.388, 18.229], [7.106, 7.255, 19.706], [3.64, 0.517, 23.601], [1.89, 3.287, 21.841], [0.139, 2.96, 23.653], [8.935, 0.829, 19.591], [5.386, 0.567, 21.642], [3.639, 8.211, 23.658], [7.148, 1.958, 19.728], [1.889, 8.537, 21.844], [0.038, 7.212, 19.864], [5.39, 7.066, 23.241], [5.598, 7.361, 17.621], [3.648, 3.476, 18.354], [5.387, 1.812, 23.231], [7.411, 2.979, 16.196], [3.678, 2.015, 19.788], [0.131, 0.519, 23.601], [5.38, 0.844, 19.536], [1.891, 7.638, 13.997], [1.86, 6.116, 19.548], [0.071, 9.924, 19.977], [3.7, 7.143, 19.616], [9.633, 0.774, 15.256], [7.136, 5.77, 23.618], [8.888, 7.067, 23.24], [3.636, 2.959, 23.66], [3.639, 4.403, 22.135], [1.886, 0.564, 21.648], [3.643, 4.659, 19.999], [3.639, 5.769, 23.61], [8.883, 7.533, 17.944], [5.502, 3.038, 15.246], [8.08, 0.855, 16.257], [0.606, 3.21, 16.128], [9.302, 4.228, 14.117], [1.836, 4.514, 15.373], [8.402, 5.957, 12.357], [2.806, 6.569, 16.033], [7.323, 9.352, 16.033], [8.115, 6.914, 15.023], [5.594, 10.083, 18.026], [3.831, 4.158, 16.07], [8.478, 5.124, 15.63], [1.36, 0.734, 15.771], [3.534, 8.576, 13.363], [6.937, 8.335, 14.367], [6.332, 5.029, 15.432], [4.661, 7.499, 12.184], [5.374, 4.852, 18.018], [7.59, 9.039, 12.622], [3.574, 8.792, 17.83], [1.9, 4.731, 18.01], [0.401, 5.988, 15.546], [8.838, 10.14, 17.917]]}, "run_times": ["melt and quench of 2 cells with the learned potential PET-MAD, 64 runs (167 atoms): 2,457 to 5,868 s each on 4 vCPUs (AMD EPYC, Intel Xeon).", "r²SCAN relaxation, 128 runs (167 atoms): 83 to 925 s each on 16 vCPUs (AMD EPYC, Intel Xeon).", "HSE06 single point, 4 runs (167 atoms): 431 to 597 s each on 16 vCPUs (AMD EPYC)."]}